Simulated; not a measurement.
{"formula": "La3NiCu3", "space_group": "Imm2", "property": "electric field gradients and quadrupole couplings", "method": {"name": "r²SCAN", "program": "our DFT code", "known_error": "In our tests on 74 crystals, 83 quadrupole couplings of various elements lay typically 10% from the measured ones, and within 25% four times in five, though small ones can be far off."}, "notes": ["The gradients are for atoms at rest. Vzz is the tensor's principal value of largest size. A coupling is the size of eQVzz/h, for the isotope's tabulated quadrupole moment Q (Stone, IAEA, INDC(NDS)-0833, 2021). A site's number counts its element's sites in the structure's order.", "The gradient at Ni is less sure than the known error says. In our repeats of gradients over 0.3 × 10²¹ V/m² that passed our other checks, our DFT code's and VASP's sizes differed by over a quarter at 17 of 48 sites of Ni and 12 of 44 of Ir, against 4% of all others.", "At La1, La2, La3 and Ni, a coarser mesh of k-points may change the gradient by up to a quarter, or by 0.04 × 10²¹ V/m² where it is small."], "caution": "Some of these results are doubtful; see the notes after them.", "values": {"sites": {"La1": {"Vzz_1e21_V_per_m2": -6.83, "asymmetry": 0.1, "isotope": "139La", "quadrupole_coupling_size_MHz": 34.0, "highest_NQR_line_MHz": 7.28}, "La2": {"Vzz_1e21_V_per_m2": 4.27, "asymmetry": 0.82, "isotope": "139La", "quadrupole_coupling_size_MHz": 21.3, "highest_NQR_line_MHz": 4.24}, "La3": {"Vzz_1e21_V_per_m2": 2.37, "asymmetry": 0.85, "isotope": "139La", "quadrupole_coupling_size_MHz": 11.8, "highest_NQR_line_MHz": 2.33}, "Ni": {"Vzz_1e21_V_per_m2": -5.45, "asymmetry": 0.9, "isotope": "61Ni", "quadrupole_coupling_size_MHz": 21.3, "highest_NQR_line_MHz": 12.0}, "Cu1": {"Vzz_1e21_V_per_m2": 5.73, "asymmetry": 0.39, "Vzz_axis": "along a", "isotope": "63Cu", "quadrupole_coupling_size_MHz": 30.5, "highest_NQR_line_MHz": 15.6}, "Cu2": {"Vzz_1e21_V_per_m2": 4.88, "asymmetry": 0.19, "Vzz_axis": "along a", "isotope": "63Cu", "quadrupole_coupling_size_MHz": 25.9, "highest_NQR_line_MHz": 13.0}, "Cu3": {"Vzz_1e21_V_per_m2": 5.7, "asymmetry": 0.46, "Vzz_axis": "along a", "isotope": "63Cu", "quadrupole_coupling_size_MHz": 30.3, "highest_NQR_line_MHz": 15.7}}}, "structure": {"cell": {"a": 3.902, "b": 4.398, "c": 18.711}, "sites": [["La", "2a", 0, 0, 0], ["La", "2a", 0, 0, 0.3549], ["La", "2b", 0, 0.5, 0.1706], ["Ni", "2b", 0, 0.5, 0.6063], ["Cu", "2a", 0, 0, 0.5406], ["Cu", "2a", 0, 0, 0.8067], ["Cu", "2b", 0, 0.5, 0.7354]], "relaxed_in": "r²SCAN", "starting_structure": "a guess, made by putting other elements into a known structure and scaling its cell"}, "ground_state": {"method": "r²SCAN", "program": "our DFT code", "energy_above_hull_meV_per_atom": 16, "magnetic_order": "none"}, "notes_on_the_results": {"notes": ["By Löwdin's projections, Cu1's d orbitals hold 9.70 electrons, and dxy + dx²−y² − (dxz + dyz)/2 − dz² is 0.00, with z along the axis of Vzz; Cu2's d orbitals hold 9.71 electrons, and dxy + dx²−y² − (dxz + dyz)/2 − dz² is 0.00, with z along the axis of Vzz; Cu3's d orbitals hold 9.71 electrons, and dxy + dx²−y² − (dxz + dyz)/2 − dz² is 0.00, with z along the axis of Vzz. These counts move charge from anions to cations, so they compare only between sites with like neighbours, and to about 0.03 electron. A positive imbalance makes Vzz more positive, but uneven p orbitals, which aren't counted, often outweigh it.", "Where the asymmetry is near 1, Vzz's sign and axis say little."]}, "run_times": {"this_property": ["Our DFT code, r²SCAN single point with electric field gradients, 2 runs (7 atoms): 17 s (1,296 k-points) and 29 s (2,700 k-points) on 16 vCPUs (AMD EPYC).", "Our DFT code, r²SCAN single point (7 atoms, 560 k-points): 2.1 min on 4 vCPUs (Intel Xeon).", "Together these used 21 vCPU-minutes."]}}